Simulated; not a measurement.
{"material": "amorphous Sn₆₁Zn₂₀Hf₁₉ oxide", "nominal_atomic_percent": {"Hf": 6.79, "O": 64.29, "Sn": 21.79, "Zn": 7.14}, "how_its_cells_were_made": "The learned potential PET-MAD-S 1.6 cooled 6 melts of about 101 atoms (starting temperature 3200 to 3900 K) at 71 to 220 K/ps, with its pressure corrected to DFT's, to 45% of their starting temperature, and then to 300 K in a few ps. VASP, in r²SCAN+rVV10 without spin, then relaxed each glass's atoms and volume at 0 K. Springs kept the hot anions from pairing. So fast a quench leaves more disorder than a real glass has, and the composition may really crystallise or unmix.", "cell": "Number 4 of 6. One cell's values scatter about the glass's.", "atoms_in_the_cell": {"Hf": 6, "O": 64, "Sn": 22, "Zn": 8}, "structure": {"method": "A learned potential's quench, last relaxed in r²SCAN+rVV10 by our DFT code.", "cubic_cell_side_angstrom": 10.763, "positions_angstrom": {"Hf": [[2.6, 9.69, 5.22], [7.05, 2.52, 0.97], [5.71, 10.17, 0.63], [4.95, 5.05, 0.39], [2.56, 10.03, 1.54], [7.19, 3.98, 6.32]], "O": [[3.74, 7.99, 4.94], [2.92, 4.32, 0.76], [7.55, 9.1, 1.24], [7.73, 6.15, 2.21], [8.9, 2.8, 10.76], [0.63, 9.35, 1.89], [0.94, 8.55, 4.81], [6.47, 9.34, 9.66], [1.51, 2.26, 9.84], [0.97, 6.45, 1.31], [9.6, 0.1, 10.5], [8.05, 3.12, 2.67], [1.65, 1.51, 1.52], [0.96, 5.63, 6.21], [9.37, 8.51, 3.19], [8.56, 1.71, 8.35], [9.76, 8.22, 0.03], [0.34, 2.83, 7.15], [8.85, 4.63, 7.59], [2.85, 3.32, 3.79], [7.66, 5.34, 5.1], [6.56, 4.31, 8.19], [6.6, 1.02, 10.31], [1.85, 5.92, 3.74], [9.09, 9.33, 8.25], [7.81, 0.15, 4.23], [4.61, 5.68, 2.43], [2.02, 9.13, 7.14], [4.0, 0.64, 0.81], [5.09, 3.14, 1.43], [5.78, 7.02, 0.33], [4.45, 5.9, 9.16], [9.23, 5.62, 0.07], [5.26, 2.13, 4.22], [6.32, 7.79, 4.09], [5.22, 2.14, 7.01], [3.97, 9.04, 10.76], [3.5, 0.48, 8.57], [1.34, 7.99, 9.4], [1.64, 10.31, 10.34], [6.81, 4.41, 0.17], [10.2, 0.48, 5.18], [10.29, 6.88, 8.07], [8.87, 7.92, 5.68], [6.52, 0.8, 1.99], [6.95, 10.49, 7.25], [2.74, 8.17, 2.4], [0.05, 2.88, 4.15], [4.82, 10.28, 5.43], [4.42, 3.31, 9.79], [4.93, 9.58, 2.56], [10.03, 6.01, 3.56], [2.6, 1.06, 6.02], [8.39, 2.5, 5.67], [0.92, 4.91, 9.42], [4.52, 8.83, 7.93], [2.86, 3.43, 7.29], [7.62, 6.9, 9.29], [0.13, 3.77, 1.57], [5.02, 4.39, 5.94], [6.49, 7.29, 7.15], [9.75, 0.92, 2.16], [0.36, 0.34, 7.99], [2.47, 0.01, 3.53]], "Sn": [[5.88, 0.25, 3.8], [5.67, 7.54, 9.04], [10.75, 9.59, 9.38], [0.73, 7.57, 3.05], [7.82, 0.03, 9.04], [1.74, 4.75, 2.2], [10.66, 2.03, 0.52], [2.9, 9.28, 9.05], [9.43, 9.76, 1.58], [1.9, 1.69, 7.92], [5.09, 0.19, 7.34], [8.18, 6.9, 4.0], [0.06, 4.77, 7.69], [9.07, 1.84, 3.86], [3.2, 2.35, 0.3], [0.18, 6.53, 10.26], [3.81, 2.71, 5.54], [9.72, 1.42, 6.85], [4.61, 4.16, 8.02], [4.53, 7.57, 3.12], [8.46, 7.47, 7.55], [7.86, 7.16, 0.51]], "Zn": [[0.35, 4.74, 4.64], [4.76, 3.82, 3.19], [0.97, 7.53, 6.58], [5.45, 8.14, 5.85], [9.17, 4.72, 1.96], [9.28, 9.61, 4.88], [1.53, 1.74, 3.56], [8.17, 4.35, 9.48]]}}, "density": {"method": "The volume that VASP's r²SCAN+rVV10 gave after the learned potential's quench.", "known_error": "It was 4% from the measured density (root mean square) in 45 oxide glasses and dense films.", "g_per_cm3": 6.96}, "thermal_conductivity": {"method": "Calculated by the harmonic theory of Allen and Feldman, in r²SCAN+rVV10 without spin, by our plane-wave PAW DFT code. That relaxed the cell's atoms again at its volume, to 0.003 eV/Å, and found its force constants by perturbation theory, at 500 eV and Γ. They were interpolated to 4×4×4 wavevectors, with the long-ranged forces of the Born charges. A mode's diffusivity sums its couplings to the others by the heat flux, and we gave that sum's delta function a Gaussian's standard deviation of 1.1 meV, which is four spacings of the lower half of the modes. The modes have Bose–Einstein statistics, and the structure is frozen at every temperature. Anharmonicity, the long free paths of sound waves, any electrons' heat and a film's interfaces are left out.", "known_error": "It usually reads low, and it failed its check on films. For about 55 bulk oxide glasses at room temperature, it gave a median 0.8 of the measured value, and 0.65 to 1.1 for eight in ten. About a quarter of those were measured as diffusivities, which we multiplied by our own heat capacities. For 19 oxide and nitride films the median was 0.8 too, but that range was 0.5 to 1.6, and it predicted the changes between one laboratory's films no better than assuming none. In–Zn and In–Ga–Zn oxides read 0.45 to 0.75, and no oxide of Hf or Zr could be checked. Other temperatures are nearly unchecked, and the cold values can be much lower still, as Si₃N₄'s was at 100 K.", "at_300_k_w_per_m_k": 0.786, "along_x_y_and_z_at_300_k_w_per_m_k": [0.774, 0.77, 0.814], "by_temperature_w_per_m_k": {"100 K": 0.414, "150 K": 0.559, "200 K": 0.662, "250 K": 0.735, "300 K": 0.786, "400 K": 0.85, "500 K": 0.885, "600 K": 0.906}}, "dielectric_response": {"method": "Perturbation theory in r²SCAN+rVV10 by our DFT code, on a shifted 2×2×2 mesh, with the ions' part from the harmonic modes at Γ. One soft mode can dominate that part in a cell.", "known_error": "These weren't themselves checked against measurements. In 356 oxide cells both constants were a median 2% above those of a method in VASP, whose static constant erred by about 25% against measured oxides. That one was 1.6 to 1.8 times too high for five of nine films with much La or Zr, and only 0.4 to 0.6 of the four highest measured constants, those of Nb₂O₅, SrTa₂O₆, LaLuO₃ and a bismuth borate.", "electronic_dielectric_constant": 4.27, "static_dielectric_constant": 16.5, "mean_born_charges_e": {"Hf": 4.83, "O": -2.13, "Sn": 4.08, "Zn": 2.24}}, "notes_on_the_results": {"remarks": ["1 of the 6 melts showed Bragg peaks at first, and ended amorphous only when cooled again, faster."]}, "run_times": ["r²SCAN+rVV10 relaxation, perturbation theory with a field and Allen–Feldman sums in our DFT code (100 atoms): 631 s on 16 vCPUs (AMD EPYC)."]}